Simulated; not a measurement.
{"formula": "Y4AuS2", "space_group": "Cmcm", "property": "Bader charges", "method": {"name": "r²SCAN, with Bader's analysis of the density", "program": "our DFT code", "known_error": "In our tests on over 100 crystals, our DFT code's and VASP's mean charges of an element differed by 0.01 e in the median, and by about 0.3 e at most, in perchlorates, where our DFT code's match a calculation with all the electrons."}, "notes": ["Sites are numbered by element in the order of the structure's list, and are given only where an element's atoms differ by 0.05 e or more.", "A Bader charge is not an oxidation state: in a salt it's usually smaller, and in an alloy it also counts how the atoms share the space.", "Our own script averages the atoms' charges, and gives any maximum of the density on a bond between two like atoms of a non-metal or metalloid to those atoms.", "Electrons between the atoms, as in an electride, count as an atom's unless the density has a maximum there.", "The values leave out spin–orbit coupling."], "values": {"mean_charges_e": {"Y": 1.57, "Au": -2.63, "S": -1.75}, "charges_of_unlike_sites_e": {"Y1": 1.66, "Y2": 1.53, "Y3": 1.55}, "mean_basin_volumes_Å3": {"Y": 17.9, "Au": 41.5, "S": 27.3}, "electrons_outside_the_atoms_per_formula_unit": 0.16}, "structure": {"cell": {"a": 3.883, "b": 12.815, "c": 13.61}, "sites": [["Y", "4a", 0, 0, 0], ["Y", "4c", 0, 0.4406, 0.25], ["Y", "8f", 0, 0.2749, 0.6215], ["Au", "4c", 0, 0.1121, 0.25], ["S", "8f", 0, 0.363, 0.0598]], "relaxed_in": "r²SCAN", "starting_structure": "a calculated one from the Alexandria database"}, "ground_state": {"method": "r²SCAN", "program": "our DFT code", "energy_above_hull_meV_per_atom": 2, "magnetic_order": "none"}, "notes_on_the_results": {"notes": ["The density has maxima away from the nuclei, whose 0.16 electrons per formula unit belong to no atom."]}, "run_times": {"this_property": ["Our DFT code, r²SCAN single point with Bader charges (14 atoms, 324 k-points): 18 s on 16 vCPUs (AMD EPYC)."]}}